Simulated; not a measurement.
{"formula": "La3CuGeSe7", "space_group": "P6_3", "property": "spontaneous polarisation and its reversal", "method": {"name": "r²SCAN+rVV10, by the Berry phase along a path from a relaxed non-polar structure, at 0 K", "program": "The DFT code, with our own scripts for that structure, the path, the branch and the barrier", "known_error": "The error of these figures isn't known, since our tests against measurement counted no such run."}, "notes": ["Of five far references that were found, DFT was given only the two that a learned potential, PET-OMat, chose after relaxing each itself. No value here is the potential's.", "References were sought only in the crystal's primitive cell. An antipolar order that needs a larger cell wasn't tried, and could lie far lower, even below the crystal.", "The search can miss a real ferroelectric, as in our tests it did NaNO₂, which reverses by turning its groups.", "The remaining notes are on the crystal's structure and ground state.", "r²SCAN+rVV10 puts Cu's and Ag's filled d levels too high, so such a compound's gap is typically 0.6 to 1.1 eV too narrow, and can close."], "caution": "Some of these results are doubtful; see the notes after them.", "values": {"spontaneous_polarisation_μC_per_cm2": null, "switching_barrier_upper_bound_meV_per_atom": null, "polar_well_depth_upper_bound_meV_per_atom": null, "ideal_switching_field_upper_bound_MV_per_cm": null}, "structure": {"cell": {"a": 10.718, "c": 6.154}, "sites": [["La", "6c", 0.1306, 0.3562, 0], ["Cu", "2a", 0, 0, 0.0274], ["Ge", "2b", "1/3", "2/3", 0.4147], ["Se", "2b", "1/3", "2/3", 0.7924], ["Se", "6c", 0.0926, 0.2524, 0.5165], ["Se", "6c", 0.1006, 0.5797, 0.2644]], "relaxed_in": "r²SCAN+rVV10", "starting_structure": "a measured one from the Crystallography Open Database"}, "ground_state": {"method": "r²SCAN+rVV10", "program": "dft", "energy_above_hull_meV_per_atom": 0, "magnetic_order": "none"}, "notes_on_the_results": {"notes": ["This run failed a check, so its figures are only in these notes, as calculated, and aren't given as values. The route that was found is so long and so high that it says little of the crystal's own polarisation.", "The polarisation came out as 45.7 μC/cm², along +c. The polarisation is the change from the reference, a non-polar structure halfway to the reversed crystal, on the one branch that the Berry phase follows over 11 points of a path from there to the crystal, which are interpolated and not relaxed. It is the charge that this route carries, and one that moves other atoms, or turns whole molecules, can give another size or the opposite sign.", "Relaxed with its symmetry held, the reference has space group P6_3/m, and came out 219 meV per atom above the crystal.", "With its own axes and origin, it has a = 11.278 Å and c = 5.598 Å, with La at 6h (0.3547, 0.1023, 0.25), Cu at 2a (0, 0, 0.25), Ge at 2c (1/3, 2/3, 0.25), Se at 2d (2/3, 1/3, 0.25), Se at 6h (0.0697, 0.8356, 0.25) and Se at 6h (0.0985, 0.5606, 0.25).", "From the reference to the crystal, the crystal's sites move along the polarisation by La +0.76, Cu +0.93, Ge +0.24, Se1 −0.52, Se2 +0.86 and Se3 −0.69 Å, measured from the mean of the Se atoms.", "Barrier to reversal: 219 meV per atom, since the reference is the top of the path. Another route could be easier.", "Ideal switching field: 67.6 MV/cm, from the path's steepest slope of the energy against the polarisation, with the whole crystal turning over at once. Real crystals switch at far lower fields, by moving the walls between domains, if they don't break down first.", "The path has a gap at every point that was calculated, and the reference's is 0.70 eV.", "Another reference, in space group P-1, lies 131 meV per atom above the crystal, so the polar well is at most that deep. It gives no polarisation, since it has no gap, or one under 0.15 eV, in r²SCAN+rVV10 (whose gaps are usually too narrow).", "The search found only far references, which take a large shear, or a shift of over 1.2 Å for some atom or 0.56 Å as a root mean square. A real crystal may well not switch by so long a route."]}, "run_times": {"this_property": ["The learned potential PET-OMat, screening of polarisation-switching paths (24 atoms, 5 paths): 40 s on 4 vCPUs (AMD EPYC).", "r²SCAN+rVV10 relaxation, 4 runs (24 atoms): from 21 s (45 k-points, 4 steps) to 2.3 min (84 k-points, 6 steps) on 16 vCPUs (Intel Xeon), summing to 5.5 min.", "r²SCAN+rVV10 single point, 2 runs (24 atoms): 30 s (112 k-points) and 90 s (180 k-points) on 16 vCPUs (Intel Xeon).", "r²SCAN+rVV10 single point with band energies, 2 runs (24 atoms, 54 k-points): 17 s (bands at 9 k-points) and 58 s (bands at 58 k-points) on 16 vCPUs (Intel Xeon).", "r²SCAN+rVV10 single point with Berry-phase polarisation, 11 runs (24 atoms, 45 k-points): 29 to 63 s each on 4 vCPUs, summing to 7.8 min.", "Together these used 2.9 vCPU-hours."]}}